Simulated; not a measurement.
{"formula": "Cs2RbNpO5", "space_group": "Immm", "property": "spin–orbit splittings at the band edges", "method": {"name": "r²SCAN with spin–orbit coupling", "program": "dft", "known_error": "In our tests on 11 semiconductors with no atom heavier than tellurium, r²SCAN's split-off energies were typically 5% under the measured ones (in Carrier and Wei, arXiv:cond-mat/0403409), while its gaps are usually too narrow, and its spin splittings have had only one test against measurement (Sakano et al., arXiv:1205.3005)."}, "notes": ["The bands, and so the gap, were made self-consistent with spin–orbit coupling, with no atom moved.", "The crystal has an inversion, which with time reversal keeps every level twofold, so no band's spins are split.", "Coordinates of k are in the reciprocal axes of the conventional cell.", "The remaining notes are on the crystal's structure and ground state.", "Where empty 5f levels set the gap, that in r²SCAN can be far narrower than a hybrid functional's, and we haven't tested it against measurement.", "With spin–orbit coupling a gap in r²SCAN is usually too narrow, so it needn't be nearer the real one than the gap without."], "caution": "Some of these results are doubtful; see the notes after them.", "values": {"r²SCAN_gap_without_the_coupling_eV": 1.28, "r²SCAN_gap_with_the_coupling_eV": 0.88, "valence_top_at": "zone-boundary point k = (0, 0, 1)", "conduction_bottom_at": "zone-boundary point k = (0.5, 0, 0.5)", "valence_spin_splitting_meV": 0, "valence_spin_splitting_coefficient_α_eV_Å": 0, "conduction_spin_splitting_meV": 0, "conduction_spin_splitting_coefficient_α_eV_Å": 0}, "structure": {"cell": {"a": 4.362, "b": 6.491, "c": 13.701}, "sites": [["Cs", "4i", 0, 0, 0.2743], ["Rb", "2b", 0, 0.5, 0.5], ["Np", "2d", 0.5, 0, 0.5], ["O", "2c", 0.5, 0.5, 0], ["O", "8l", 0, 0.289, 0.1012]], "relaxed_in": "r²SCAN", "starting_structure": "a calculated one from the Alexandria database"}, "ground_state": {"method": "r²SCAN", "program": "dft", "energy_above_hull_meV_per_atom": 5, "magnetic_order": "none"}, "notes_on_the_results": {"notes": ["Without the coupling, the valence edge at the zone-boundary point k = (0, 0, 1) has three levels within 265 meV. With it, the second pair of levels there lies 110 meV lower than the first, and the third 952 meV lower. The closest fit to one threefold level has a split-off energy of 877 meV. That doesn't count as a value, since without the coupling another level lies 534 meV lower, and the coupling here may be strong enough to mingle the two.", "Without the coupling, the conduction edge isn't a threefold level that lies clear of the other bands, so it gets no split-off energy."]}, "run_times": {"this_property": ["r²SCAN+SOC single point with band energies (9 atoms, 48 k-points, with a search for the band edges over many further k-points): 49 s on 16 vCPUs (AMD EPYC)."]}}